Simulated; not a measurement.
{"formula": "MgZrO3", "space_group": "R-3", "property": "Seebeck coefficient against doping and temperature", "of": {"carriers": "electrons"}, "method": {"name": "Boltzmann equation at a constant relaxation time, on r²SCAN's bands with spin–orbit coupling", "program": "The DFT code and BoltzTraP2 26.3.1", "known_error": "In our only tests with gaps over 1 eV in r²SCAN, on three oxides and TiCoSb, whose gaps reach 2.2 eV, it fell short of all 14 measured coefficients, typically by a third."}, "notes": ["BoltzTraP2 interpolated the bands from 291 k-points that symmetry leaves distinct, and misses further points near the edges by about 2 meV.", "Each mass is that of one parabolic band with as many electrons and the same conductivity or Seebeck coefficient.", "The values without an axis are for grains of all orientations side by side.", "While one sign of carrier conducts, the coefficient depends on how the relaxation time changes with energy, and not on its length. The second set of values has scattering in proportion to the density of states, which in doped crystals missed measurements by more, nearly always falling short, and sometimes had the wrong sign.", "Doping only moves the Fermi level in the static crystal's bands, which is crude at 10²¹ per cm³. Phonon drag and polarons are left out, and whether the crystal can be so doped or so heated isn't calculated.", "The remaining notes are on the crystal's structure and ground state.", "The gap in r²SCAN is typically 20 to 30% too narrow, by our tests."], "caution": "Some of these results are doubtful; see the notes after them.", "structure": {"cell": {"a": 5.335, "c": 14.124}, "sites": [["Mg", "6c", 0, 0, 0.1456], ["Zr", "6c", 0, 0, 0.3588], ["O", "18f", 0.0034, 0.3013, 0.251]], "relaxed_in": "r²SCAN", "starting_structure": "a calculated one from the Alexandria database"}, "values": {"net_doping_per_cm3": [1e+18, 1e+19, 1e+20, 1e+21], "seebeck_coefficient_microvolt_per_K": {"300 K": [-797, -599, -400, -201], "600 K": [-833, -635, -436, -235], "900 K": [-853, -655, -456, -256]}, "seebeck_coefficient_with_scattering_by_density_of_states_microvolt_per_K": {"300 K": [-795, -597, -400, -211], "600 K": [-854, -655, -457, -258], "900 K": [-875, -677, -478, -278]}, "seebeck_coefficient_by_axis_microvolt_per_K": {"a": {"300 K": [-800, -601, -403, -203], "600 K": [-834, -636, -437, -236], "900 K": [-852, -654, -455, -254]}, "c": {"300 K": [-780, -582, -384, -186], "600 K": [-826, -628, -429, -230], "900 K": [-862, -664, -465, -267]}}, "conductivity_over_relaxation_time_1e18_per_ohm_m_s": {"300 K": [0.0077, 0.077, 0.77, 7.5], "600 K": [0.0065, 0.065, 0.65, 6.3], "900 K": [0.0057, 0.057, 0.56, 5.5]}, "conductivity_over_relaxation_time_by_axis_1e18_per_ohm_m_s": {"a": {"300 K": [0.01, 0.1, 0.99, 9.7], "600 K": [0.0085, 0.085, 0.85, 8.3], "900 K": [0.0074, 0.074, 0.74, 7.2]}, "c": {"300 K": [0.0033, 0.033, 0.32, 3.0], "600 K": [0.0025, 0.025, 0.25, 2.4], "900 K": [0.0022, 0.022, 0.22, 2.1]}}, "fermi_level_above_the_conduction_band_bottom_eV": {"300 K": [-0.19, -0.13, -0.07, 0.0], "600 K": [-0.41, -0.29, -0.17, -0.05], "900 K": [-0.65, -0.47, -0.29, -0.1]}, "conductivity_mass_in_electron_masses": {"300 K": [3.6, 3.6, 3.7, 3.8], "600 K": [4.3, 4.3, 4.4, 4.5], "900 K": [5.0, 5.0, 5.0, 5.1]}, "seebeck_mass_in_electron_masses": {"300 K": [10, 10, 10, 9.7], "600 K": [6.9, 6.9, 6.9, 6.5], "900 K": [5.4, 5.4, 5.4, 5.1]}, "highest_power_factor_over_relaxation_time_1e10_W_per_m_K2_s": {"300 K": 30, "600 K": 35, "900 K": 36}, "doping_at_that_power_factor_per_cm3": {"300 K": 1e+21, "600 K": 1e+21, "900 K": 1e+21}, "seebeck_coefficient_at_that_power_factor_microvolt_per_K": {"300 K": -201, "600 K": -235, "900 K": -256}, "gap_of_these_bands_eV": 5.1}, "ground_state": {"method": "r²SCAN", "program": "dft", "energy_above_hull_meV_per_atom": 70, "magnetic_order": "none"}, "notes_on_the_results": {"notes": ["The bands have a gap of 5.10 eV, against a gap of 5.10 eV without spin–orbit coupling.", "Within 0.3 eV of their bottom, the conduction bands have minima at a point near k = (0.24, 0.32, 0.56) (6 valleys) and at the zone-boundary point k = (0.5, 0, 0.5) (3 valleys, 0.26 eV higher). Here k is in the reciprocal axes of the conventional cell. Valleys with a barrier of under 15 meV between them count as one.", "The highest power factor is sought among the dopings of 10¹⁷ to 10²¹ per cm³ that give the coefficient the carriers' own sign, and leave the Fermi level within 0.5 eV of the gap. At 300, 600 and 900 K it is still rising at one of those limits.", "The remaining notes are on the crystal's structure and ground state.", "Another structure of this formula, one from Alexandria in space group R3c, lies 23 meV per atom below the crystal."]}, "run_times": {"this_property": ["r²SCAN+SOC single point with band energies, 2 runs (10 atoms, 98 k-points): 6 s (bands at 60 k-points) and 15 s (bands at 267 k-points) on 16 vCPUs (AMD EPYC).", "BoltzTraP2, band interpolation and Boltzmann transport (10 atoms, 11 bands, 291 irreducible k-points): 8 s on 4 vCPUs (Intel Xeon).", "BoltzTraP2, band interpolation and search for valleys (10 atoms, 11 bands, 291 irreducible k-points): 2 s on 4 vCPUs (Intel Xeon).", "Together these used 6.3 vCPU-minutes."]}}